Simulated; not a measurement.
{"formula": "TlCuPu2Se4", "space_group": "Cmcm", "property": "Bader charges", "method": {"name": "r²SCAN+rVV10, with Bader's analysis of the density", "program": "our DFT code", "known_error": "In our tests on over 100 crystals, our DFT code's and VASP's mean charges of an element differed by 0.01 e in the median, and by about 0.3 e at most, in perchlorates, where our DFT code's match a calculation with all the electrons."}, "notes": ["Sites are numbered by element in the order of the structure's list, and are given only where an element's atoms differ by 0.05 e or more.", "A Bader charge is not an oxidation state: in a salt it's usually smaller, and in an alloy it also counts how the atoms share the space.", "Our own script averages the atoms' charges, and gives any maximum of the density on a bond between two like atoms of a non-metal or metalloid to those atoms.", "The values leave out spin–orbit coupling.", "The remaining notes are on the crystal's structure and ground state.", "A partly filled 5f shell has several states in r²SCAN, and a calculation can end in one that is up to 0.1 eV per atom above the lowest, with another gap and another ranking of the magnetic orders.", "r²SCAN puts the filled 5f levels of plutonium too high and the empty ones too low, so the real gap may be much wider than r²SCAN's.", "The ground state's band edges weren't searched for again with spin–orbit coupling, so its gap with that may be too wide. The ground state's two gaps alone don't show whether spin–orbit coupling has inverted the bands.", "With spin–orbit coupling a gap in r²SCAN+rVV10 is usually too narrow, unless the bands are inverted, so it needn't be nearer the real one than the gap without.", "r²SCAN+rVV10 can choose the wrong magnetic order, or give one to a crystal that really has none."], "caution": "The crystal's structure or ground state is in some doubt; see the notes after the results.", "values": {"mean_charges_e": {"Tl": 0.62, "Cu": 0.34, "Pu": 1.7, "Se": -1.09}, "charges_of_unlike_sites_e": {"Se1": -1.21, "Se2": -0.98, "Se3": -1.08}, "mean_basin_volumes_Å3": {"Tl": 29.8, "Cu": 14.4, "Pu": 21.4, "Se": 31.2}}, "structure": {"cell": {"a": 4.137, "b": 14.379, "c": 14.234}, "sites": [["Tl", "4c", 0, 0.1107, 0.25], ["Cu", "4c", 0, 0.841, 0.25], ["Pu", "8f", 0, 0.367, 0.0612], ["Se", "4a", 0, 0, 0], ["Se", "4c", 0, 0.4359, 0.25], ["Se", "8f", 0, 0.2632, 0.6154]], "relaxed_in": "r²SCAN+rVV10", "starting_structure": "a calculated one from the Alexandria database"}, "ground_state": {"method": "r²SCAN+rVV10", "program": "our DFT code", "energy_above_hull_meV_per_atom": 3, "magnetic_order": "antiferromagnetic"}, "notes_on_the_results": {"notes": ["The remaining notes are on the crystal's structure and ground state.", "The ground state's moments on plutonium are the spins alone, without the orbital moments that spin–orbit coupling brings. The real moments on plutonium, and their order, may be quite different, or they may vanish."]}, "run_times": {"this_property": ["Our DFT code, r²SCAN+rVV10 single point with Bader charges (32 atoms, 48 k-points, spin-polarised): 5.8 min on 16 vCPUs (Intel Xeon)."]}}